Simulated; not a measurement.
{"formula": "La2Zn3", "space_group": "Cmcm", "property": "plasma frequency and Fermi velocity", "method": {"name": "r²SCAN", "program": "The DFT code and BoltzTraP2 26.3.1", "known_error": "In our tests on 28 metals, its plasma frequencies missed the measured ones by 13% in the median and were mostly too high, most of all in the magnets Fe and FeSn, at 1.7 and 2.6 times the measured."}, "notes": ["BoltzTraP2 interpolated the bands from 429 irreducible k-points. The sums over the Fermi surface are at 300 K, without spin–orbit coupling. The plasma frequency is Drude's, unscreened. All electrons are taken to have one mean free path λ, which isn't calculated. Correlations that make electrons heavier are left out.", "These are the figures of the magnetic order that is given, and can change much with that order."], "caution": "The crystal's structure or ground state is in some doubt; see the notes after the results.", "values": {"plasma_frequency_eV": 3.01, "rms_fermi_velocity_1e5_m_per_s": 3.05, "resistivity_times_mean_free_path_1e-16_ohm_m2": 17.7, "lowest_plasma_frequency_eV": 2.19, "highest_plasma_frequency_eV": 3.68, "resistivity_times_mean_free_path_along_best_axis_1e-16_ohm_m2": 12.1, "resistivity_times_mean_free_path_along_worst_axis_1e-16_ohm_m2": 32.4, "spin_polarisation_of_current_percent": 10}, "structure": {"cell": {"a": 3.762, "b": 28.215, "c": 4.592}, "sites": [["La", "4c", 0, 0.0703, 0.25], ["La", "4c", 0, 0.7929, 0.25], ["Zn", "4c", 0, 0.3833, 0.25], ["Zn", "4c", 0, 0.4769, 0.25], ["Zn", "4c", 0, 0.6666, 0.25]], "relaxed_in": "r²SCAN", "starting_structure": "a calculated one from the Alexandria database"}, "ground_state": {"method": "r²SCAN", "program": "dft", "energy_above_hull_meV_per_atom": 34, "magnetic_order": "ferromagnetic", "kind_of_order_is_decided_in_this_method": false}, "notes_on_the_results": {"notes": ["The plasma frequency is 3.68 eV along a, 2.96 along c and 2.19 along b, with a root mean square of 3.01.", "The resistivity times λ is 12.1 × 10⁻¹⁶ Ω m² along a, 17.9 along c and 32.4 along b, with a harmonic mean of 17.7.", "The mean plasma frequency is 2.23 eV for the majority spin and 2.01 eV for the minority spin, which add in squares. In these sums the two spins have 0.50 and 0.41 states per eV and atom, with root-mean-square velocities of 3.05 and 3.05 × 10⁵ m/s. With one relaxation time, the current's spin polarisation is 10%, in favour of the majority spin.", "The remaining notes are on the crystal's structure and ground state.", "The magnetic order is undecided, since a rougher run with opposed spins, which are slight within the atomic spheres, ended near or below parallel spins and wasn't followed up. DFT often gives a metal weak moments that the real one lacks, so this one's may not be real."]}, "run_times": {"this_property": ["r²SCAN single point with band energies, 5 runs (10 atoms, 495 k-points, spin-polarised): from 78 s (bands at 429 k-points) to 1.8 min (bands at 320 k-points) on 16 vCPUs (AMD EPYC), summing to 8.1 min.", "BoltzTraP2, band interpolation and Boltzmann transport, 3 runs (10 atoms): from 6 s (18 bands, 85 irreducible k-points) to 9 s (18 bands, 429 irreducible k-points) on 4 vCPUs (AMD EPYC), summing to 21 s.", "Together these used 2.2 vCPU-hours."]}}